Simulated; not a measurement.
{"formula": "MgRuO4", "space_group": "Pnc2", "property": "lattice thermal conductivity", "of": {"temperature_K": 600}, "method": {"name": "the phonons' Boltzmann equation with three-phonon, four-phonon and isotope scattering but none by electrons or spins, and wave-like tunnelling between branches, on forces from r²SCAN", "program": "The DFT code, phono3py 4.13 and FourPhonon 1.3, with our own scripts for the force constants", "known_error": "In our test on six metals, against the lattice's part in published calculations that have the electrons' scattering, three came within 15% and three were about 2 to 4 times too high, and four carbides and nitrides that we checked for their high values were 4 to 9 times too high."}, "notes": ["The crystal is taken as perfectly ordered, and any mixing of its elements on one kind of site, as in a solid solution, would usually lower the conductivity, and greatly if their masses differ widely.", "The conductivity is a mean over directions, for the perfect lattice as it is at 0 K, whether or not that survives to this temperature.", "The force constants were fitted to the forces in 116 randomly displaced supercells, without the long-range forces of Born charges, which need a gap.", "The forces are those of the antiferromagnetic state that was calculated, at 0 K. Heat that the spins carry is left out, and so is their scattering of phonons. That scattering would lower the lattice's part, above all where the spins are disordered.", "In r²SCAN the crystal has no gap, or one of under 0.1 eV. Heat that electrons carry, which is most of a good metal's, is left out, and so is their scattering of phonons. In our test, InAs, InSb and black phosphorus, whose calculated gaps are under 0.1 eV, came within 13% of their measured conductivities. Cu, TiC and θ-TaN came within 15% of the lattice's part in published calculations that have that scattering, but W was 4 times as high. Al was about 2 to 3.5 times as high as published even without it. TiN, HfN, TaC and NbC, which were checked for their high values, were 4 to 9 times as high as published lattice parts.", "The strongest bonds set the cubic forces' share, which says little of a loosely held atom.", "The carriers' medians are weighted by the heat that each mode carries, and that of the free path needn't be the product of the other two. These medians follow whichever modes still carry the heat, so more scattering can raise them.", "Branches are counted from the lowest at each wavevector.", "The phonons' mesh has 891 wavevectors, and a listed mode's share of the heat is that of all its equivalent wavevectors together. The modes nearest Γ also stand for the longer waves that the mesh misses, so their shares, and those of the lowest frequencies, depend on the mesh.", "Tunnelling between branches is in the conductivity, and is left out of the shares of the heat and of the medians.", "An element's sites are numbered in the order in which the structure lists them.", "The heat capacity and the diffusivity too are the vibrations' alone.", "The supercells' electrons are smeared by 0.2 eV, which weakens any anomaly that comes from the Fermi surface.", "Wavevectors q are in the reciprocal axes of the conventional cell.", "The remaining notes are on the crystal's structure and ground state.", "Without a U, r²SCAN can turn an insulating oxide or halide with moments into a metal.", "r²SCAN can give a metal moments that are too large, or that the real one lacks, and can choose the wrong order."], "caution": "Some of these results are doubtful; see the notes after them.", "structure": {"cell": {"a": 5.055, "b": 4.494, "c": 5.57}, "sites": [["Mg", "2a", 0, 0, 0], ["Ru", "2b", 0.5, 0, 0.3114], ["O", "4c", 0.1896, 0.2097, 0.2848], ["O", "4c", 0.3478, 0.744, 0.5444]], "relaxed_in": "r²SCAN", "starting_structure": "a calculated one from the Alexandria database"}, "values": {"conductivity_W_per_m_K": 4.5, "conductivity_by_axis_W_per_m_K": {"a": 3.6, "b": 4.5, "c": 5.5}, "isotopically_pure_conductivity_W_per_m_K": 4.6, "conductivity_in_100_nm_grains_W_per_m_K": 3.8, "conductivity_by_axis_within_one_100_nm_grain_W_per_m_K": {"a": 2.9, "b": 3.8, "c": 4.7}, "frequency_below_which_heat_is_carried_in_100_nm_grains_cm-1": {"50%": 107, "90%": 272}, "percent_of_heat_by_the_lowest_three_branches_in_100_nm_grains": 71, "lattice_thermal_diffusivity_mm2_per_s": 1.3, "isochoric_heat_capacity_MJ_per_m3_K": 3.62, "heat_carriers": {"median_free_path_nm": 11, "median_speed_km_per_s": 3.7, "median_lifetime_ps": 2.4, "percent_of_heat_capacity_that_carries_half_the_heat": 1.1}, "frequency_below_which_heat_is_carried_cm-1": {"50%": 93, "90%": 244}, "percent_of_heat_by_frequency_cm-1": {"0 to 50": 22, "50 to 100": 33, "100 to 150": 21, "150 to 200": 10, "200 to 250": 5, "250 to 300": 3, "300 to 350": 2, "over 350": 5}, "percent_of_heat_by_branch": {"1": 31, "2": 21, "3": 24, "4": 4, "5": 4, "6": 2, "7 to 36": 13}, "modes_that_carry_the_most_heat": [{"branch": 3, "at": "q = (1/9, 0, 0)", "equivalent_wavevectors": 2, "frequency_cm-1": 54, "speed_km_per_s": 7.1, "lifetime_ps": 13, "percent_of_heat": 2.5}, {"branch": 3, "at": "q = (0, 1/11, 0)", "equivalent_wavevectors": 2, "frequency_cm-1": 42, "speed_km_per_s": 5.8, "lifetime_ps": 20, "percent_of_heat": 2.4}, {"branch": 1, "at": "q = (0, 0, 1/9)", "equivalent_wavevectors": 2, "frequency_cm-1": 25, "speed_km_per_s": 3.9, "lifetime_ps": 44, "percent_of_heat": 2.2}, {"branch": 1, "at": "q = (1/9, 1/11, 1/9)", "equivalent_wavevectors": 8, "frequency_cm-1": 41, "speed_km_per_s": 3.7, "lifetime_ps": 14, "percent_of_heat": 2.1}, {"branch": 3, "at": "q = (1/9, 0, 1/9)", "equivalent_wavevectors": 4, "frequency_cm-1": 70, "speed_km_per_s": 6.7, "lifetime_ps": 7.3, "percent_of_heat": 2.0}, {"branch": 1, "at": "q = (0, 1/11, 1/9)", "equivalent_wavevectors": 4, "frequency_cm-1": 30, "speed_km_per_s": 3.2, "lifetime_ps": 34, "percent_of_heat": 2.0}, {"branch": 3, "at": "q = (0, 0, 1/9)", "equivalent_wavevectors": 2, "frequency_cm-1": 49, "speed_km_per_s": 7.3, "lifetime_ps": 11, "percent_of_heat": 1.9}, {"branch": 1, "at": "q = (1/9, 0, 0)", "equivalent_wavevectors": 2, "frequency_cm-1": 28, "speed_km_per_s": 3.7, "lifetime_ps": 34, "percent_of_heat": 1.8}], "heat_capacity_weighted_anharmonic_linewidth_percent_of_frequency": 4.1, "cubic_forces_at_classical_thermal_displacements_percent_of_harmonic": 23, "four_phonon_percent_of_heat_carrying_phonons_scattering": 8, "tunnelling_percent_of_conductivity": 15}, "ground_state": {"method": "r²SCAN", "program": "dft", "energy_above_hull_meV_per_atom": 76, "magnetic_order": "antiferromagnetic"}, "notes_on_the_results": {"notes": ["The conductivity would be 8% higher without four-phonon scattering, and 1% lower in the relaxation-time approximation.", "Our own correction for the longest sound waves, which phono3py's mesh samples poorly, gives 10% of the conductivity.", "The grains' walls are taken to scatter every phonon. The conductivity in grains includes 0.67 W/(m K) of tunnelling, which was calculated again with the walls' scattering added to the modes' widths. The values by axis within one grain include tunnelling.", "Tunnelling isn't calculated again for the mean values without four-phonon scattering and with one isotope of each element, but is held at 0.66 W/(m K).", "By the fitted force constants, the lowest optical mode at Γ is 132 cm⁻¹, with 70% of its kinetic energy on Ru and 22% on O (19% on O1); and the lowest mode of the waves that double the cell, at q = (1/2, 0, 0), is 76 cm⁻¹, moving the atoms mostly along c, with 85% of its kinetic energy on Ru and 15% on O (12% on O2). A mode can be low because its atoms are heavy, so these shares needn't show which atom is held most loosely. But a separate calculation by frozen waves gave 18 cm⁻¹ for the lowest optical mode at Γ. So at least one of the two calculations is off there, and the conductivity may be too.", "At 600 K its phonons are strongly damped. Heat then also shifts their frequencies, which is left out, and can change the value by a third or more.", "In its harmonic spectrum, by frozen waves, a mode at Γ or on the zone's boundary is too soft, beside the calculation's noise, to be sure of its frequency or that it's real.", "The remaining notes are on the crystal's structure and ground state.", "The ground state leaves out spin–orbit coupling, which is strong on Ru, and can change or remove the moments, and with them the order and any gap."]}, "run_times": {"this_property": ["Drawing of randomly displaced supercells: 2 s on 4 vCPUs (Intel Xeon).", "r²SCAN single point, 122 runs (spin-polarised): from 31 s (36 atoms, 48 k-points) to 2.8 min (60 atoms, 80 k-points) on 16 vCPUs (AMD EPYC), summing to 2.3 h.", "phono3py and FourPhonon, phonon Boltzmann transport with three-phonon scattering and randomly sampled four-phonon processes, after a fit of force constants to given forces (12 atoms, 891 three-phonon q-points): 6.2 min on 16 vCPUs (AMD EPYC).", "Together these used 39 vCPU-hours."]}}